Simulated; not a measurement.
{"subject": "Segregation of H as an interstitial to the Σ5 (310)[001] symmetric tilt boundary of RhAl (CsCl type)", "series": ["Guests as interstitials at the Σ5 (310)[001] symmetric tilt boundary of RhAl (CsCl type), in which the guest changes", "H as an interstitial at the grain boundaries of RhAl (CsCl type), in which the boundary changes"], "method": "Plane-wave PAW r²SCAN, at a cutoff of 510 eV, with no spin–orbit coupling, zero-point energy or entropy. The periodic cell has 156 sites and one guest for every 0.84 nm² of the boundary, 8.9 Å from its images. Its size is fixed, and its second boundary, whose atoms are held, is 12.7 Å away. The learned potential PET-MAD proposed forms at the boundary from 66 starts. r²SCAN relaxed 6 of those forms, mostly the likeliest to be lowest. The perfect crystal, in a cell of 128 sites, was searched likewise. Throughout, the perfect crystal included, the guest is an added atom. It may prefer another sort of site, which isn't compared here. A guest beside a vacancy wasn't tried, and a large one may lie lower there. Relaxations ran to 0.015 eV/Å, looser than the program's default, on 5 k-points with a Gaussian smearing of 0.25 eV. Each energy is a single point on 27 k-points, at a smearing of 0.15 eV, with a search for lower electronic states, extrapolated to no smearing. In those the program solves a few k-points and interpolates to the rest, which isn't its default, and the search's trials take a coarser mesh. The other cells' meshes are about as dense. The other methods are such single points on r²SCAN's lowest structures, scaled to their own volume of RhAl: PBEsol (480 eV, lengths × 0.9977) and RPBE (480 eV, lengths × 1.0142). Neighbours are an element's atoms up to 1.25 times as far as its nearest. A Bader charge is left out where the program warned that the basins are ill-defined. A segregation energy is a form's energy less that of the guest's lowest form in the perfect crystal, so a negative one means that the boundary binds it. Whether the guest would dissolve or precipitate isn't tested.", "known_errors": "In our tests on 6 cases in conducting compounds, twice the area moved the lowest segregation energy by 0.03 eV on average (3% of the mean size, and at most 0.05 eV), and the change in the work of separation by 0.02 eV on average (2% of the mean size, and at most 0.03 eV). Harder searches on other potentials found a form over 0.05 eV lower, in the bulk or at the boundary, in 1 of 20 random cases, and on the faces in 1 of 20. The wider cells were of NiAl, RuAl and TiN, the searches were in those, ZrN and TaN, and neither had a silicide or an antisite. An added guest in a conducting compound has many forms. ", "lab_check": "Too few measurements could be compared to pass or fail our segregation energies in conducting compounds. Against the only one, a loosely measured free energy in NiAl, r²SCAN bound the guest too strongly, by 438% of the measured size.", "clean_boundary": {"method": "r²SCAN", "crystal": "CsCl type", "sigma": 5, "disorientation_deg": 36.87, "energy_J_m2": 1.503, "excess_volume_A": 0.47, "work_of_separation_J_m2": 3.5, "roomiest_hole_radius_A": 2.24, "roomiest_hole_radius_in_the_bulk_A": 1.67, "repeat_in_coincidence_cells": 1, "found_by": "A search of 1,000 trials on interatomic potentials, ranked by the learned PET-MAD, varied the grains' slide, the boundary's number of atoms and its repeat, at the crystal's composition. r²SCAN relaxed the lowest candidates, and this is the lowest of those that ended soundly, or the simplest that ties with it."}, "in_the_perfect_crystal": [{"form": "interstitial", "r²SCAN": {"nearest_site_of_the_clean_cell_A": 1.49, "guest_to_neighbours_A": {"Rh": [1.63, 1.63], "Al": [2.14, 2.14, 2.15, 2.15]}, "guest_Voronoi_volume_A3": 7.5, "largest_move_of_the_host_A": 0.14, "guest_Bader_charge_e": -0.4}}], "at_the_boundary": [{"form": "interstitial, on the plane", "such_places_per_nm2": 3.56, "r²SCAN": {"nearest_site_of_the_clean_cell_A": 1.75, "guest_to_neighbours_A": {"Rh": [1.78, 1.78, 1.87]}, "guest_Voronoi_volume_A3": 10.6, "largest_move_of_the_host_A": 0.05, "segregation_energy_eV": -1.47}}, {"form": "interstitial, on the plane", "such_places_per_nm2": 3.56, "r²SCAN": {"nearest_site_of_the_clean_cell_A": 1.9, "guest_to_neighbours_A": {"Rh": [1.94, 1.95, 1.99, 2.0], "Al": [2.03]}, "guest_Voronoi_volume_A3": 9.3, "largest_move_of_the_host_A": 0.13, "segregation_energy_eV": -1.27}}, {"form": "interstitial, on the plane", "such_places_per_nm2": 3.56, "r²SCAN": {"nearest_site_of_the_clean_cell_A": 1.8, "guest_to_neighbours_A": {"Rh": [1.76, 1.76], "Al": [2.07, 2.07]}, "guest_Voronoi_volume_A3": 9.6, "largest_move_of_the_host_A": 0.13, "segregation_energy_eV": -1.03}}, {"form": "interstitial, 0.5 Å from the plane", "such_places_per_nm2": 7.13, "r²SCAN": {"nearest_site_of_the_clean_cell_A": 1.62, "guest_to_neighbours_A": {"Rh": [1.62], "Al": [2.13, 2.14, 2.33, 2.33]}, "guest_Voronoi_volume_A3": 9.9, "largest_move_of_the_host_A": 0.1, "segregation_energy_eV": -1.02}}, {"form": "interstitial, 1.1 Å from the plane", "such_places_per_nm2": 7.13, "r²SCAN": {"nearest_site_of_the_clean_cell_A": 1.63, "guest_to_neighbours_A": {"Rh": [1.79, 1.79], "Al": [1.85, 1.89]}, "guest_Voronoi_volume_A3": 10.0, "largest_move_of_the_host_A": 0.26, "segregation_energy_eV": -0.86}}, {"form": "interstitial, 0.9 Å from the plane", "such_places_per_nm2": 7.13, "r²SCAN": {"nearest_site_of_the_clean_cell_A": 1.6, "guest_to_neighbours_A": {"Rh": [1.69, 1.72], "Al": [1.91, 1.91]}, "guest_Voronoi_volume_A3": 8.9, "largest_move_of_the_host_A": 0.16, "guest_Bader_charge_e": -0.54, "segregation_energy_eV": -0.69}}], "lowest_form": {"segregation_energy_eV": {"r²SCAN": -1.47, "PBEsol": -1.42, "RPBE": -1.3}, "agreement": "The methods agree on the sign. In r²SCAN, PBEsol and RPBE the boundary binds the guest. They span 0.17 eV, or 12% of the largest."}, "cohesion": {"method": "The cell is parted at a weak cut, though not the weakest, by 13 Å of vacuum, with a dipole correction, and relaxed. The change in the work of separation is the guest's energy on the faces less that in its lowest form at the boundary (Rice and Wang's measure), so a positive one strengthens it and a negative one embrittles it. This is ideal brittle parting, with no plasticity, and it matters only as far as the guest gathers there. r²SCAN relaxed 4 of the potential's forms on the faces.", "lab_check": "Too few measurements could be compared to pass or fail our changes to cohesion in conducting compounds. r²SCAN had the right sign for 0 of 2 guests that mechanical tests find to strengthen NiAl's boundaries, or for 2 of 2 with the guest left where the cut finds it. No other compound was checked.", "with_the_guest_in_its_lowest_form_on_or_just_under_either_face": {"form": "added, 1.1 Å beyond the outermost plane of a face that ends in Rh", "r²SCAN": {"guest_to_neighbours_A": {"Rh": [1.78, 1.78]}, "largest_move_of_the_host_A": 0.11, "guest_Bader_charge_e": -0.25, "change_in_work_function_eV": 0.52, "segregation_energy_eV": -2.14}, "change_in_work_of_separation_eV_per_guest": {"r²SCAN": -0.67, "PBEsol": -0.65, "RPBE": -0.66}, "at_this_coverage": {"r²SCAN": {"J_m2": -0.13, "percent_of_the_clean_work": -3.6}}, "agreement": "The methods agree on the sign. In r²SCAN, PBEsol and RPBE it lowers the work of this parting, which may not be the easiest. They span 0.02 eV, or 3% of the largest."}, "with_the_guest_left_where_that_cut_finds_it": {"form": "added, in the outermost plane of a face that ends in Rh", "r²SCAN": {"guest_to_neighbours_A": {"Rh": [1.61]}, "largest_move_of_the_host_A": 0.05, "guest_Bader_charge_e": -0.2, "change_in_work_function_eV": 0.03, "segregation_energy_eV": -1.76}, "change_in_work_of_separation_eV_per_guest": {"r²SCAN": -0.29, "PBEsol": -0.22, "RPBE": -0.27}, "at_this_coverage": {"r²SCAN": {"J_m2": -0.06, "percent_of_the_clean_work": -1.6}}, "agreement": "The methods agree on the sign. In r²SCAN, PBEsol and RPBE it lowers the work of this parting, which isn't the easiest. They span 0.07 eV, or 24% of the largest."}}, "structure": {"about": "The lowest form at the boundary, relaxed in r²SCAN, in Å, from the guest outwards. The boundary is normal to z.", "cell": [[8.936, 0.0, 0.0], [0.0, 9.419, 0.0], [0.0, 0.0, 25.427]], "atoms": "H 0.00 0.00 0.00; Rh 0.00 1.18 1.33; Rh 0.00 1.17 -1.35; Rh 0.00 -1.87 -0.01; Al 1.51 -0.74 1.97; Al -1.52 -0.74 1.97; Al 1.51 -0.74 -1.99; Al -1.52 -0.74 -1.98; Al 1.47 2.99 -0.01; Al -1.48 2.99 -0.01; Rh 2.98 1.18 1.29; Rh -2.98 1.18 1.29; Rh 2.97 1.18 -1.31; Rh -2.98 1.18 -1.31; Rh 2.97 -1.86 0.00; Rh -2.98 -1.86 0.00; Al 1.50 2.07 3.07; Al -1.51 2.07 3.07; Al 1.50 2.07 -3.08; Rh 0.00 -2.59 3.05; Al -1.51 2.06 -3.08; Rh 0.00 -2.59 -3.07; Rh 0.00 0.16 4.03; Rh 0.00 0.15 -4.04; Al 1.49 -3.57 1.30; Al -1.49 -3.57 1.30; Al 1.49 -3.57 -1.31; Al -1.50 -3.57 -1.31; Rh 0.00 3.96 2.08; Rh -0.01 3.96 -2.10; Al 4.47 -0.74 1.93; Al 4.46 -0.74 -1.94; Rh 2.98 -2.60 3.06; Rh -2.98 -2.60 3.06; Rh 2.98 -2.61 -3.07; Rh 2.98 0.15 4.03; Rh -2.98 0.15 4.03; Rh -2.99 -2.61 -3.07; Rh 2.98 0.15 -4.04; Rh -2.99 0.15 -4.04; Rh 2.98 3.96 2.07; Rh -2.98 3.96 2.07; Rh 2.97 3.96 -2.09; Al 4.46 3.00 -0.01; Rh -2.98 3.96 -2.09; Al 1.49 -1.70 4.95; Al -1.49 -1.70 4.95; Al 1.49 -1.70 -4.96; Al -1.49 -1.70 -4.96; Al 4.47 2.06 3.06; Rh 0.00 2.99 4.96; Al 4.46 2.06 -3.07; Rh 0.00 2.99 -4.97; Al 4.47 -3.57 1.30; Al 4.46 -3.57 -1.31; Al 1.49 1.09 5.88; Al -1.49 1.09 5.88; Al 1.49 1.09 -5.89; Al -1.49 1.09 -5.89; Al 1.49 -4.55 3.97; Al -1.49 -4.55 3.97; Al 1.49 -4.55 -3.98; Al -1.49 -4.55 -3.98; Rh 2.98 2.99 4.96; Rh -2.98 2.99 4.96; Rh 2.98 2.99 -4.97; Rh -2.98 2.99 -4.97; Rh 0.00 -3.61 5.86; Al 4.47 -1.70 4.95; Rh 0.00 -3.61 -5.87; Al 4.46 -1.70 -4.96; Rh 0.00 -0.80 6.85; Rh 0.00 -0.80 -6.87; Al 4.47 1.09 5.88; Al 4.46 1.09 -5.89; Rh 2.98 -3.61 5.86; Rh -2.98 -3.61 5.86; Rh 2.97 -3.61 -5.87; Rh -2.98 -3.61 -5.87; Al 4.47 -4.56 3.97; Rh 2.98 -0.80 6.86; Rh -2.98 -0.80 6.86; Al 4.46 -4.56 -3.98; Rh 2.97 -0.80 -6.87; Rh -2.98 -0.80 -6.87; Rh 0.00 2.03 7.76; Al 1.49 3.93 6.84; Al -1.49 3.93 6.84; Rh 0.00 2.03 -7.77; Al 1.49 3.93 -6.85; Al -1.49 3.93 -6.85; Al 1.49 -2.71 7.76; Al -1.49 -2.71 7.76; Al 1.49 -2.71 -7.77; Al -1.49 -2.71 -7.77; Rh 2.98 2.03 7.76; Rh -2.98 2.03 7.76; Rh 2.97 2.03 -7.77; Rh -2.98 2.03 -7.77; Al 1.49 0.15 8.74; Al -1.49 0.15 8.74; Al 1.49 0.15 -8.76; Al -1.49 0.15 -8.76; Al 4.47 3.93 6.84; Al 4.46 3.93 -6.85; Al 4.47 -2.71 7.76; Al 4.46 -2.71 -7.78; Rh 0.00 -4.56 8.69; Rh 0.00 -1.80 9.65; Al 4.47 0.15 8.74; Rh 0.00 -4.56 -8.70; Al 4.46 0.15 -8.76; Rh 0.00 -1.81 -9.66; Al 1.49 2.96 9.65; Al -1.49 2.96 9.65; Al 1.49 2.96 -9.67; Al -1.49 2.96 -9.67; Rh 2.98 -4.56 8.69; Rh -2.98 -4.56 8.69; Rh 2.98 -1.80 9.65; Rh -2.98 -1.80 9.65; Rh 2.97 -4.56 -8.70; Rh -2.98 -4.56 -8.70; Rh 2.98 -1.81 -9.67; Rh -2.98 -1.81 -9.67; Rh 0.00 1.05 10.63; Rh 0.00 1.05 -10.65; Al 4.47 2.96 9.65; Al 4.46 2.96 -9.67; Rh 2.98 1.05 10.63; Rh -2.98 1.05 10.63; Rh 2.98 1.05 -10.65; Rh -2.98 1.05 -10.65; Al 1.49 -3.67 10.77; Al -1.49 -3.67 10.77; Al 1.49 -3.67 -10.78; Al -1.49 -3.67 -10.78; Al 1.49 -0.84 11.40; Al -1.49 -0.84 11.40; Al 1.49 -0.84 -11.42; Al -1.49 -0.84 -11.42; Rh 0.00 3.83 11.41; Rh 0.00 3.83 -11.43; Al 4.47 -3.67 10.77; Al 4.47 -3.67 -10.78; Al 4.47 -0.84 11.40; Al 4.47 -0.84 -11.42; Rh 2.98 3.83 11.41; Rh -2.98 3.83 11.41; Rh 2.98 3.83 -11.43; Rh -2.98 3.83 -11.43; Al 1.49 2.01 12.71; Al -1.49 2.01 12.71; Rh 0.00 -2.55 12.71; Rh 2.98 -2.55 12.71; Rh -2.98 -2.55 12.71; Al 4.47 2.01 12.71"}, "run_times": ["relaxations with the learned potential PET-MAD, which propose the guest's sites, 3 runs (128 to 156 atoms): 112 to 247 s each on 16 vCPUs (AMD EPYC).", "r²SCAN relaxation, 10 runs (128 to 157 atoms): 116 to 405 s each on 8 vCPUs (AMD EPYC, Intel Xeon).", "r²SCAN single point, with a search for lower electronic states, in the DFT code (128 atoms): 575 s on 16 vCPUs (Intel Xeon).", "r²SCAN single point, with a search for lower electronic states, in the DFT code, 12 runs (129 to 157 atoms): 31 to 75 s each on one H200.", "PBEsol stresses of the perfect crystal, for its lattice, in the DFT code (2 atoms): 10 s on 16 vCPUs (AMD EPYC).", "PBEsol single point, with a search for lower electronic states, in the DFT code, 7 runs (128 to 157 atoms): 23 to 45 s each on one H200.", "RPBE stresses of the perfect crystal, for its lattice, in the DFT code (2 atoms): 8 s on 16 vCPUs (AMD EPYC).", "RPBE single point, with a search for lower electronic states, in the DFT code, 7 runs (128 to 157 atoms): 23 to 46 s each on one H200.", "r²SCAN relaxation, 6 runs (156 to 157 atoms): 12 to 24 s each on one H200."]}